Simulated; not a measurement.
{"formula": "RbReCl6", "space_group": "C2/c", "property": "magnetic ordering temperature, exchange couplings and magnons", "method": {"name": "r²SCAN linear response, with a classical Monte Carlo", "program": "The DFT code and UppASD 6.0.2"}, "notes": ["These values belong to the calculated collinear order, which may well not be the real one, and another order would have others.", "The spins are turned slightly, with all the electrons free to relax, and the energy is mapped on E = −Σ J e·e over pairs of unit vectors, so a positive J favours parallel spins.", "The Curie–Weiss temperature is much rougher than an ordering temperature, and can have the wrong sign where couplings compete.", "A coupling's neighbours are the number of such pairs that an atom of its first site has, on average.", "The values leave out spin–orbit coupling.", "The remaining notes are on the crystal's structure and ground state.", "Without a U, r²SCAN+rVV10 can turn an insulating oxide or halide with moments into a metal.", "The magnetic orders were compared without spin–orbit coupling, which is strong on Re, and can change which is lowest.", "r²SCAN+rVV10 can give a metal moments that are too large, or that the real one lacks, and can choose the wrong order."], "caution": "Some of these results are doubtful; see the notes after them.", "structure": {"cell": {"a": 11.541, "b": 6.069, "c": 11.862, "beta": 101.61}, "sites": [["Rb", "4e", 0, 0.0983, 0.25], ["Re", "4c", 0.25, 0.25, 0], ["Cl", "8f", 0.0763, 0.3973, 0.8956], ["Cl", "8f", 0.1479, 0.0624, 0.5358], ["Cl", "8f", 0.2125, 0.4147, 0.1659]], "relaxed_in": "r²SCAN+rVV10", "starting_structure": "a calculated one from the Alexandria database"}, "values": {"curie_temperature_K": 161, "mean_field_temperature_K": 224, "curie_weiss_temperature_K": 224, "model_keeps_the_order": true, "magnon_bandwidth_meV": 84, "spin_wave_stiffness_meV_Å2": 328, "exchange_stiffness_pJ_per_m": 1.3, "mean_spins_with_what_they_induce_μB": {"Re": 2.0}, "chief_couplings": [{"pair": "Re–Re", "distance_Å": 6.07, "neighbours": 2, "J_meV": 7.5}, {"pair": "Re–Re", "distance_Å": 6.52, "neighbours": 4, "J_meV": 8.7}, {"pair": "Re–Re", "distance_Å": 6.66, "neighbours": 4, "J_meV": 1.3}, {"pair": "Re–Re", "distance_Å": 7.4, "neighbours": 2, "J_meV": 1.7}]}, "ground_state": {"method": "r²SCAN+rVV10", "program": "dft", "energy_above_hull_meV_per_atom": 1, "magnetic_order": "ferromagnetic"}, "notes_on_the_results": {"notes": ["An oxide or a halide without a gap is often a false metal, whose couplings can be far from the real crystal's.", "In this calculation it is a metal.", "All of one atom's couplings add up to: Re +57.9 meV. The model fades them out between 12 and 24 Å, and each sum is of the faded ones, though the chief couplings are given whole.", "In the model this order is stable against every small turn, so no spiral, canting or other order lies lower.", "The magnons are from linear spin-wave theory without anisotropy. Their stiffness is the geometric mean of three principal values that run from 130 to 630 meV Å². The higher magnons would be broadened by the electrons' spin flips.", "The response is on a k-mesh of 256 points, with a smearing of 0.1 eV.", "A metal's distant couplings converge slowly. In our test on 142 metals of up to 16 atoms, by the force theorem, a k-mesh 1.5 times as fine, with the couplings faded out by 36 Å, changed the mean-field temperature by a median 1%. It changed those stiffnesses and magnon speeds that we would give as values by a median 3%, and one in ten by over 14%, and it reversed the order's stability against small turns in 9 of the metals."]}, "run_times": {"this_property": ["r²SCAN single point (16 atoms, 50 k-points, spin-polarised, light settings): 8 s on 16 vCPUs (Intel Xeon).", "r²SCAN single point with exchange couplings (16 atoms, 256 k-points, spin-polarised): 12 min on 8 vCPUs (Intel Xeon).", "UppASD, classical Heisenberg Monte Carlo temperature scan with the model's ground state and spin waves (2 spins and 278 couplings per cell, supercells of some thousands of spins): 2.0 min on 2 vCPUs (Intel Xeon).", "Together these used 1.7 vCPU-hours."]}}